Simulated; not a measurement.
{"formula": "BaRh3In2", "space_group": "P6/mmm", "property": "electric field gradients and quadrupole couplings", "method": {"name": "r²SCAN", "program": "dft", "known_error": "In our tests on 74 crystals, 83 quadrupole couplings of various elements lay typically 10% from the measured ones, and within 25% four times in five, though small ones can be far off."}, "notes": ["The gradients are for atoms at rest. Vzz is the tensor's principal value of largest size. A coupling is the size of eQVzz/h, for the isotope's tabulated quadrupole moment Q (Stone, IAEA, INDC(NDS)-0833, 2021).", "Spin–orbit coupling is left out, which can move the gradients at and beside In. In our tests it moved some heavy elements' by next to nothing, and Bi's in Bi₂Se₃ by over half."], "caution": "Some of these results are doubtful; see the notes after them.", "structure": {"cell": {"a": 5.941, "c": 4.124}, "sites": [["Ba", "1a", 0, 0, 0], ["Rh", "3g", 0.5, 0, 0.5], ["In", "2c", "1/3", "2/3", 0]], "relaxed_in": "r²SCAN", "starting_structure": "a calculated one from the Alexandria database"}, "values": {"sites": {"Ba": {"Vzz_1e21_V_per_m2": 5.54, "asymmetry": 0.0, "isotope": "137Ba", "quadrupole_coupling_size_MHz": 31.6, "highest_NQR_line_MHz": 15.8}, "Rh": {"Vzz_1e21_V_per_m2": -4.98, "asymmetry": 0.57}, "In": {"Vzz_1e21_V_per_m2": -17.3, "asymmetry": 0.0, "Vzz_axis": "along c", "isotope": "115In", "quadrupole_coupling_size_MHz": 322, "highest_NQR_line_MHz": 53.7}}}, "ground_state": {"method": "r²SCAN", "program": "dft", "energy_above_hull_meV_per_atom": 10, "magnetic_order": "none"}, "notes_on_the_results": {"notes": ["By Löwdin's projections, In's p orbital along the axis of Vzz holds 0.80 electrons, and the two across it 0.62 each on average. These counts move charge from anions to cations, so they compare only between sites with like neighbours, and to about 0.03 electron. In our tests an imbalance of under 0.2 electron followed the gradient poorly.", "At Ba and Rh, a coarser mesh of k-points may change the gradient by up to a quarter, or by 0.04 × 10²¹ V/m² where it is small."]}, "run_times": {"this_property": ["r²SCAN single point with electric field gradients (6 atoms, 3,920 k-points): 12 s on 16 vCPUs (AMD EPYC).", "r²SCAN single point with electric field gradients (6 atoms, 1,936 k-points): 19 s on 4 vCPUs (AMD EPYC).", "r²SCAN single point (6 atoms, 972 k-points): 17 s on 4 vCPUs (AMD EPYC).", "Together these used 5.6 vCPU-minutes."]}}